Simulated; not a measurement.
{"material": "amorphous Mg₀.₆Al₀.₄O₁.₂ on Si", "family": "amorphous insulators on silicon, germanium and other cubic channels", "design": {"channel": "Si", "host": "Mg", "guest": "Al", "share": 0.4, "nitrogen": 0}, "what": "one periodic stack of amorphous Mg₀.₆Al₀.₄O₁.₂ and Si(001), with two interfaces", "formula": "Al26Mg39O94Si88", "method": "A stack is periodic, with two abrupt interfaces on Si(001), and has no native oxide, interlayer, hydrogen or fixed charge. The insulator has just enough extra anions to take the electrons of the faces' cut bonds. The insulator was melted and quenched between the faces by the learned potential PET-MAD, with every mass set to 25 u, under restraints that keep the channel whole, its back bonds free of anions, the anions apart and the film unpolarised. Then r²SCAN relaxed it for up to about eight steps at one k-point, with the channel's inner planes held, and lined up the two sides by the potentials at their atoms. The insulator's edges are medians over 6 cells of the glass alone, which PET-MAD quenched and r²SCAN relaxed. They are from PBE0 with 1/ε∞ of exact exchange, in one snapshot of PET-MAD's zero-point and 300 K vibrations. The channel's edges are HSE06's at r²SCAN's lattice, with the valence edge raised as spin–orbit coupling raises r²SCAN's. The code is our DFT code, but for the channel's lattice and spin–orbit shift and the glass's ε∞, which are VASP's.", "check_against_measurements": {"summary": "This method failed its check, against internal photoemission from one group on 12 channels and photoemission from seven groups on silicon. Between channels, a change in the insulator's conduction edge over the channel's valence edge was 0.68 eV off (root mean square), where 0.5 was allowed and predicting no change gives 0.70. A change of insulator was 0.69 eV off for electrons, against 0.64, and 0.87 for holes, against 0.92. Without silica, both were about twice as far off as predicting no change. Against internal photoemission, the conduction edges of insulators other than silica lay 0.5 eV too low on silicon, on average, and 0.5 eV too high on germanium. Barriers for holes were 0.7 eV too high on average, and Al₂O₃'s and HfO₂'s on silicon 0.9 to 2.3 eV too high. Nine of the alloy channels weren't compared, SiGe among them. The channel's gap, which the barrier for electrons subtracts, is unchecked, as are the density, the permittivity and the bonds.", "properties": {}}, "caveats": ["The potential feels no long-range field, and it sets where the ions near the interface end up, and so the interface's dipole. Melting eight pairs again in r²SCAN moved their mean barriers by up to 0.7 eV, and the standard errors leave that out.", "A stack has a gap if r²SCAN gives it over 0.3 eV at its one k-point. The others are averaged in, and the mean is unsound if they are the majority.", "By our own rule, a cell is partly crystallised if its cations' strongest Bragg peak is over half a perfect crystal's. Glassy ones have 0.15 to 0.4 of it, and some lie between.", "The hybrid's gaps of these glasses can miss those of real films by about 2 eV either way. Silica's is 9.9 eV against a measured 8.9 (Afanas'ev and Stesmans, 2000)."], "against_photoemission": "This very pair wasn't compared. In the check's MgO on Si, the insulator's conduction edge over the channel's valence edge is 0.80 eV below one group's measured value, and the barrier for holes is 0.31 eV above what follows from that group's gap of the insulator. This design may miss by another amount.", "this_stack": {"electron_barrier_ev": 1.574, "hole_barrier_ev": 3.708, "r2scan_gap_at_one_k_point_ev": 1.255}, "mean_of_all_stacks": {"electron_barrier_ev": 1.496, "hole_barrier_ev": 3.786, "percent_with_a_gap": 90.0}, "partly_crystallised": false, "strongest_bragg_peak_of_the_cations": 0.216, "mean_atom_of_the_channel_faces": {"bonds_to_insulator_anions": 2.0, "bonds_to_insulator_cations": 0.125, "bonds_along_the_face": 0.0, "share_with_under_four_bonds": 0.0}, "largest_force_left_ev_angstrom": 0.055, "quench_ps": 14.4, "structure_from_learned_potential": {"lattice_angstrom": [[10.88, 0.0, 0.0], [0.0, 10.88, 0.0], [0.0, 0.0, 31.602]], "sites_fractional": [["Si", 0.9997, 0.9711, 0.4302], ["Si", 0.2843, 0.2695, 0.4339], ["Si", 0.974, 0.4774, 0.4344], ["Si", 0.276, 0.772, 0.4231], ["Si", 0.4794, 0.9835, 0.4359], ["Si", 0.7738, 0.2542, 0.4286], ["Si", 0.4794, 0.485, 0.4262], ["Si", 0.7843, 0.7738, 0.4284], ["Si", 0.1275, 0.373, 0.3932], ["Si", 0.3817, 0.1255, 0.3892], ["Si", 0.1308, 0.8741, 0.3824], ["Si", 0.3787, 0.6248, 0.3833], ["Si", 0.6269, 0.3689, 0.3887], ["Si", 0.8882, 0.1186, 0.3879], ["Si", 0.6273, 0.8793, 0.3916], ["Si", 0.878, 0.62, 0.3877], ["Si", 0.0059, 0.2514, 0.3458], ["Si", 0.2535, 0.0072, 0.3437], ["Si", 0.0007, 0.7463, 0.3435], ["Si", 0.2452, 0.4982, 0.3451], ["Si", 0.5023, 0.2488, 0.3445], ["Si", 0.7509, 0.0015, 0.3458], ["Si", 0.5072, 0.7543, 0.3446], ["Si", 0.7477, 0.4992, 0.345], ["Si", 0.125, 0.125, 0.3012], ["Si", 0.375, 0.375, 0.3012], ["Si", 0.125, 0.625, 0.3012], ["Si", 0.375, 0.875, 0.3012], ["Si", 0.625, 0.125, 0.3012], ["Si", 0.875, 0.375, 0.3012], ["Si", 0.625, 0.625, 0.3012], ["Si", 0.875, 0.875, 0.3012], ["Si", 0.0, 0.0, 0.2582], ["Si", 0.25, 0.25, 0.2582], ["Si", 0.0, 0.5, 0.2582], ["Si", 0.25, 0.75, 0.2582], ["Si", 0.5, 0.0, 0.2582], ["Si", 0.75, 0.25, 0.2582], ["Si", 0.5, 0.5, 0.2582], ["Si", 0.75, 0.75, 0.2582], ["Si", 0.125, 0.375, 0.2152], ["Si", 0.375, 0.125, 0.2152], ["Si", 0.125, 0.875, 0.2152], ["Si", 0.375, 0.625, 0.2152], ["Si", 0.625, 0.375, 0.2152], ["Si", 0.875, 0.125, 0.2152], ["Si", 0.625, 0.875, 0.2152], ["Si", 0.875, 0.625, 0.2152], ["Si", 0.0, 0.25, 0.1721], ["Si", 0.25, 0.0, 0.1721], ["Si", 0.0, 0.75, 0.1721], ["Si", 0.25, 0.5, 0.1721], ["Si", 0.5, 0.25, 0.1721], ["Si", 0.75, 0.0, 0.1721], ["Si", 0.5, 0.75, 0.1721], ["Si", 0.75, 0.5, 0.1721], ["Si", 0.125, 0.125, 0.1291], ["Si", 0.375, 0.375, 0.1291], ["Si", 0.125, 0.625, 0.1291], ["Si", 0.375, 0.875, 0.1291], ["Si", 0.625, 0.125, 0.1291], ["Si", 0.875, 0.375, 0.1291], ["Si", 0.625, 0.625, 0.1291], ["Si", 0.875, 0.875, 0.1291], ["Si", 0.999, 0.0047, 0.0854], ["Si", 0.244, 0.249, 0.0842], ["Si", 0.9987, 0.5003, 0.0836], ["Si", 0.2471, 0.7488, 0.0871], ["Si", 0.4924, 0.01, 0.0874], ["Si", 0.7477, 0.2523, 0.0849], ["Si", 0.5025, 0.5014, 0.0861], ["Si", 0.7481, 0.7478, 0.0848], ["Si", 0.1178, 0.3698, 0.0391], ["Si", 0.3669, 0.1233, 0.0398], ["Si", 0.1249, 0.8745, 0.0442], ["Si", 0.3713, 0.623, 0.0452], ["Si", 0.6266, 0.3814, 0.0405], ["Si", 0.8739, 0.1306, 0.0411], ["Si", 0.615, 0.8832, 0.0477], ["Si", 0.8718, 0.6215, 0.0383], ["Si", 0.9746, 0.2652, 0.992], ["Si", 0.2636, 0.9697, 0.9969], ["Si", 0.9796, 0.7747, 0.0005], ["Si", 0.2645, 0.4842, 0.0013], ["Si", 0.4755, 0.2753, 0.0023], ["Si", 0.7585, 0.9826, 0.0047], ["Si", 0.4765, 0.773, 0.0069], ["Si", 0.768, 0.4796, 0.9918], ["Al", 0.7392, 0.7996, 0.5303], ["O", 0.0304, 0.4767, 0.666], ["Mg", 0.2131, 0.6392, 0.5825], ["O", 0.277, 0.0229, 0.7314], ["O", 0.0816, 0.1993, 0.8618], ["Al", 0.449, 0.0742, 0.8506], ["Mg", 0.6994, 0.5053, 0.6253], ["O", 0.3148, 0.5545, 0.5335], ["O", 0.8883, 0.8743, 0.4424], ["Al", 0.4916, 0.0674, 0.6322], ["Mg", 0.5351, 0.2328, 0.7646], ["Al", 0.2526, 0.9318, 0.6851], ["Al", 0.5948, 0.5171, 0.8046], ["O", 0.2042, 0.5589, 0.9621], ["Al", 0.4308, 0.5783, 0.875], ["O", 0.4758, 0.8081, 0.758], ["O", 0.0914, 0.1835, 0.7679], ["O", 0.4353, 0.1136, 0.7964], ["Mg", 0.0058, 0.2461, 0.7128], ["O", 0.0015, 0.5346, 0.481], ["Mg", 0.0628, 0.7265, 0.7713], ["O", 0.775, 0.5563, 0.6825], ["O", 0.7293, 0.9511, 0.5448], ["O", 0.2745, 0.6365, 0.8831], ["O", 0.5799, 0.7151, 0.6751], ["O", 0.3732, 0.3911, 0.4467], ["Al", 0.0096, 0.787, 0.5776], ["O", 0.5483, 0.4699, 0.5856], ["O", 0.3283, 0.5601, 0.7354], ["Al", 0.6784, 0.8503, 0.6785], ["Mg", 0.57, 0.8609, 0.8663], ["Mg", 0.415, 0.73, 0.6451], ["O", 0.7306, 0.4653, 0.5146], ["Mg", 0.2765, 0.4984, 0.7962], ["Mg", 0.193, 0.5525, 0.6711], ["O", 0.4714, 0.2206, 0.6494], ["Mg", 0.1568, 0.6038, 0.505], ["O", 0.8145, 0.8442, 0.6505], ["O", 0.5215, 0.7016, 0.8919], ["Mg", 0.9913, 0.8719, 0.8424], ["Al", 0.2336, 0.2693, 0.8613], ["Mg", 0.4576, 0.6347, 0.5604], ["Al", 0.7706, 0.6949, 0.8502], ["O", 0.2623, 0.0047, 0.5383], ["O", 0.6027, 0.0521, 0.872], ["Mg", 0.1783, 0.813, 0.9291], ["O", 0.9092, 0.0808, 0.714], ["O", 0.3685, 0.3781, 0.9845], ["Mg", 0.2751, 0.195, 0.7703], ["O", 0.6102, 0.9891, 0.6586], ["Al", 0.0036, 0.2266, 0.8117], ["Mg", 0.8186, 0.9575, 0.6], ["Mg", 0.8464, 0.9912, 0.7629], ["O", 0.2461, 0.3799, 0.9008], ["Al", 0.6298, 0.7842, 0.7687], ["O", 0.5422, 0.4533, 0.6915], ["O", 0.9374, 0.3769, 0.8233], ["O", 0.844, 0.1143, 0.6286], ["O", 0.6265, 0.3663, 0.7912], ["Mg", 0.3675, 0.4104, 0.6105], ["O", 0.9773, 0.3264, 0.6042], ["O", 0.8793, 0.7409, 0.5477], ["O", 0.8391, 0.5219, 0.592], ["Mg", 0.7859, 0.1053, 0.8585], ["O", 0.1911, 0.9884, 0.9526], ["O", 0.2706, 0.2182, 0.4826], ["Mg", 0.0134, 0.0464, 0.6485], ["Al", 0.3866, 0.4294, 0.7092], ["Al", 0.6519, 0.5964, 0.4968], ["O", 0.6159, 0.6947, 0.5394], ["Mg", 0.1867, 0.8721, 0.5025], ["Mg", 0.8529, 0.8825, 0.9291], ["O", 0.5017, 0.4485, 0.8966], ["O", 0.4073, 0.9153, 0.8437], ["O", 0.5255, 0.2287, 0.9564], ["O", 0.9942, 0.9012, 0.781], ["O", 0.2879, 0.3934, 0.668], ["Al", 0.5962, 0.2984, 0.6759], ["O", 0.1325, 0.7531, 0.5436], ["O", 0.9025, 0.3822, 0.7337], ["O", 0.8626, 0.8735, 0.9942], ["O", 0.7147, 0.5249, 0.9448], ["Al", 0.178, 0.522, 0.9087], ["O", 0.3235, 0.5857, 0.6262], ["O", 0.9988, 0.935, 0.5965], ["Al", 0.9846, 0.5069, 0.6135], ["O", 0.3564, 0.1753, 0.8799], ["O", 0.4416, 0.5583, 0.819], ["Mg", 0.1357, 0.126, 0.511], ["O", 0.0456, 0.6778, 0.62], ["Mg", 0.3741, 0.9455, 0.7788], ["Mg", 0.8966, 0.5622, 0.5354], ["Al", 0.635, 0.586, 0.7052], ["Mg", 0.0775, 0.0568, 0.9057], ["O", 0.3853, 0.7901, 0.5863], ["O", 0.7434, 0.1929, 0.474], ["O", 0.478, 0.0498, 0.5768], ["O", 0.0754, 0.5047, 0.5635], ["O", 0.9237, 0.6835, 0.8348], ["O", 0.9087, 0.987, 0.8828], ["Mg", 0.6778, 0.417, 0.8914], ["Mg", 0.349, 0.3814, 0.5172], ["O", 0.077, 0.998, 0.4733], ["Al", 0.35, 0.9452, 0.5813], ["Al", 0.6242, 0.3688, 0.5481], ["O", 0.7435, 0.2552, 0.558], ["Mg", 0.4028, 0.1296, 0.5231], ["O", 0.31, 0.7796, 0.6915], ["Mg", 0.0793, 0.0179, 0.7373], ["O", 0.7156, 0.3277, 0.6408], ["Al", 0.9216, 0.5187, 0.7053], ["O", 0.3868, 0.2869, 0.7333], ["O", 0.2453, 0.7861, 0.7807], ["O", 0.0934, 0.9107, 0.6836], ["Mg", 0.4042, 0.3182, 0.9204], ["Mg", 0.6568, 0.0996, 0.5195], ["O", 0.1188, 0.5745, 0.8032], ["Al", 0.6375, 0.6659, 0.9291], ["O", 0.637, 0.6179, 0.76], ["O", 0.1245, 0.1638, 0.6758], ["O", 0.8723, 0.3747, 0.979], ["Mg", 0.8566, 0.2968, 0.5085], ["O", 0.0263, 0.2582, 0.5236], ["O", 0.5742, 0.7119, 0.9756], ["O", 0.1427, 0.8815, 0.8742], ["O", 0.7426, 0.7206, 0.4757], ["O", 0.2033, 0.7268, 0.4643], ["O", 0.0153, 0.2109, 0.9464], ["Mg", 0.2919, 0.214, 0.6765], ["O", 0.8539, 0.1512, 0.8033], ["O", 0.7004, 0.5493, 0.8468], ["Mg", 0.6511, 0.1452, 0.9259], ["Mg", 0.9754, 0.7761, 0.6706], ["O", 0.7255, 0.0119, 0.9557], ["O", 0.3388, 0.9918, 0.6395], ["O", 0.7496, 0.757, 0.9024], ["O", 0.6841, 0.8047, 0.8204], ["O", 0.367, 0.8592, 0.9836], ["O", 0.0284, 0.4948, 0.8898], ["O", 0.715, 0.8774, 0.7338], ["O", 0.5295, 0.5587, 0.4667], ["O", 0.7684, 0.2592, 0.8942], ["Al", 0.3448, 0.7236, 0.7427], ["Al", 0.0953, 0.3388, 0.5654], ["Mg", 0.9525, 0.3196, 0.898], ["O", 0.2559, 0.3157, 0.5694], ["Mg", 0.7981, 0.3241, 0.7791], ["Mg", 0.7566, 0.0993, 0.6832], ["O", 0.6509, 0.2091, 0.7174], ["O", 0.9916, 0.6601, 0.7195], ["O", 0.5046, 0.284, 0.5256], ["O", 0.2588, 0.3284, 0.8119], ["Al", 0.8284, 0.2611, 0.6072], ["O", 0.5149, 0.0405, 0.4816], ["Al", 0.9986, 0.5299, 0.8354], ["O", 0.3698, 0.8788, 0.4435], ["O", 0.0174, 0.768, 0.9509], ["O", 0.8751, 0.3632, 0.4451], ["Mg", 0.2683, 0.7919, 0.8433]]}, "structure_after_r2scan": {"lattice_angstrom": [[10.88, 0.0, 0.0], [0.0, 10.88, 0.0], [0.0, 0.0, 31.602]], "sites_fractional": [["Si", 0.9999, 0.9716, 0.4298], ["Si", 0.2845, 0.2701, 0.4335], ["Si", 0.9743, 0.4784, 0.4343], ["Si", 0.2769, 0.7719, 0.4232], ["Si", 0.4791, 0.9838, 0.4356], ["Si", 0.775, 0.2547, 0.4284], ["Si", 0.4812, 0.4848, 0.4265], ["Si", 0.7849, 0.7745, 0.4283], ["Si", 0.1278, 0.3741, 0.3934], ["Si", 0.3814, 0.1255, 0.3891], ["Si", 0.1315, 0.8738, 0.3824], ["Si", 0.3804, 0.6247, 0.3836], ["Si", 0.6274, 0.3683, 0.3889], ["Si", 0.8886, 0.1192, 0.3878], ["Si", 0.6275, 0.8795, 0.3918], ["Si", 0.8779, 0.6202, 0.3878], ["Si", 0.0059, 0.2521, 0.3455], ["Si", 0.2534, 0.0068, 0.3434], ["Si", 0.0008, 0.7468, 0.3433], ["Si", 0.2465, 0.4986, 0.345], ["Si", 0.5022, 0.2489, 0.3443], ["Si", 0.7514, 0.0013, 0.3456], ["Si", 0.5074, 0.7548, 0.3444], ["Si", 0.7477, 0.499, 0.3448], ["Si", 0.125, 0.125, 0.3012], ["Si", 0.375, 0.375, 0.3012], ["Si", 0.125, 0.625, 0.3012], ["Si", 0.375, 0.875, 0.3012], ["Si", 0.625, 0.125, 0.3012], ["Si", 0.875, 0.375, 0.3012], ["Si", 0.625, 0.625, 0.3012], ["Si", 0.875, 0.875, 0.3012], ["Si", 0.0, 0.0, 0.2582], ["Si", 0.25, 0.25, 0.2582], ["Si", 0.0, 0.5, 0.2582], ["Si", 0.25, 0.75, 0.2582], ["Si", 0.5, 0.0, 0.2582], ["Si", 0.75, 0.25, 0.2582], ["Si", 0.5, 0.5, 0.2582], ["Si", 0.75, 0.75, 0.2582], ["Si", 0.125, 0.375, 0.2152], ["Si", 0.375, 0.125, 0.2152], ["Si", 0.125, 0.875, 0.2152], ["Si", 0.375, 0.625, 0.2152], ["Si", 0.625, 0.375, 0.2152], ["Si", 0.875, 0.125, 0.2152], ["Si", 0.625, 0.875, 0.2152], ["Si", 0.875, 0.625, 0.2152], ["Si", 0.0, 0.25, 0.1721], ["Si", 0.25, 0.0, 0.1721], ["Si", 0.0, 0.75, 0.1721], ["Si", 0.25, 0.5, 0.1721], ["Si", 0.5, 0.25, 0.1721], ["Si", 0.75, 0.0, 0.1721], ["Si", 0.5, 0.75, 0.1721], ["Si", 0.75, 0.5, 0.1721], ["Si", 0.125, 0.125, 0.1291], ["Si", 0.375, 0.375, 0.1291], ["Si", 0.125, 0.625, 0.1291], ["Si", 0.375, 0.875, 0.1291], ["Si", 0.625, 0.125, 0.1291], ["Si", 0.875, 0.375, 0.1291], ["Si", 0.625, 0.625, 0.1291], ["Si", 0.875, 0.875, 0.1291], ["Si", 0.9992, 0.004, 0.0856], ["Si", 0.2441, 0.249, 0.0845], ["Si", 0.9984, 0.4995, 0.0838], ["Si", 0.2476, 0.7483, 0.0873], ["Si", 0.4925, 0.0096, 0.0876], ["Si", 0.7477, 0.2524, 0.0851], ["Si", 0.5019, 0.5017, 0.0862], ["Si", 0.7484, 0.7477, 0.0852], ["Si", 0.1174, 0.3692, 0.0393], ["Si", 0.3667, 0.1232, 0.04], ["Si", 0.1247, 0.8735, 0.0446], ["Si", 0.3711, 0.6228, 0.045], ["Si", 0.6261, 0.3811, 0.0407], ["Si", 0.8733, 0.1297, 0.0415], ["Si", 0.6153, 0.8819, 0.0484], ["Si", 0.8707, 0.6209, 0.0386], ["Si", 0.9736, 0.2641, 0.9929], ["Si", 0.263, 0.9687, 0.9977], ["Si", 0.9788, 0.7738, 0.0013], ["Si", 0.264, 0.4834, 0.0016], ["Si", 0.4754, 0.2751, 0.0026], ["Si", 0.758, 0.9813, 0.0054], ["Si", 0.4773, 0.7728, 0.0071], ["Si", 0.7675, 0.4784, 0.9925], ["Al", 0.7396, 0.8017, 0.5304], ["O", 0.0335, 0.4824, 0.6662], ["Mg", 0.2163, 0.6441, 0.5826], ["O", 0.276, 0.0176, 0.7326], ["O", 0.0804, 0.1943, 0.8621], ["Al", 0.449, 0.0707, 0.8507], ["Mg", 0.7001, 0.5078, 0.6248], ["O", 0.3159, 0.5551, 0.5334], ["O", 0.8885, 0.8754, 0.4424], ["Al", 0.4919, 0.0646, 0.6325], ["Mg", 0.534, 0.2286, 0.7638], ["Al", 0.2528, 0.9288, 0.6858], ["Al", 0.5947, 0.5118, 0.8042], ["O", 0.2044, 0.5562, 0.9618], ["Al", 0.4301, 0.5734, 0.8745], ["O", 0.4752, 0.8032, 0.7588], ["O", 0.0905, 0.1782, 0.7685], ["O", 0.4364, 0.1094, 0.7964], ["Mg", 0.0065, 0.241, 0.7133], ["O", 0.002, 0.5349, 0.4811], ["Mg", 0.0604, 0.7213, 0.7726], ["O", 0.7755, 0.5529, 0.6827], ["O", 0.7302, 0.9535, 0.5445], ["O", 0.2741, 0.6296, 0.8825], ["O", 0.5815, 0.711, 0.6746], ["O", 0.3738, 0.3911, 0.4463], ["Al", 0.0108, 0.7905, 0.5777], ["O", 0.5489, 0.4711, 0.5852], ["O", 0.3265, 0.5565, 0.7351], ["Al", 0.679, 0.8466, 0.6781], ["Mg", 0.5695, 0.8574, 0.8663], ["Mg", 0.4157, 0.7309, 0.6451], ["O", 0.7322, 0.4658, 0.5151], ["Mg", 0.2745, 0.4929, 0.7964], ["Mg", 0.1984, 0.5524, 0.6712], ["O", 0.4736, 0.2176, 0.6496], ["Mg", 0.1577, 0.6046, 0.5053], ["O", 0.8159, 0.8462, 0.6505], ["O", 0.52, 0.6976, 0.8911], ["Mg", 0.9902, 0.8694, 0.8435], ["Al", 0.2325, 0.2644, 0.8615], ["Mg", 0.4583, 0.6363, 0.5602], ["Al", 0.7694, 0.6907, 0.8501], ["O", 0.2615, 0.0061, 0.5383], ["O", 0.6025, 0.0486, 0.872], ["Mg", 0.1752, 0.8112, 0.9298], ["O", 0.9099, 0.076, 0.7145], ["O", 0.3689, 0.378, 0.985], ["Mg", 0.2746, 0.1901, 0.7702], ["O", 0.6093, 0.9851, 0.6589], ["Al", 0.0023, 0.2218, 0.8121], ["Mg", 0.8205, 0.9594, 0.5994], ["Mg", 0.8466, 0.9859, 0.7632], ["O", 0.2436, 0.3741, 0.9014], ["Al", 0.6294, 0.7796, 0.7686], ["O", 0.5427, 0.4493, 0.6924], ["O", 0.9354, 0.3714, 0.8239], ["O", 0.8442, 0.1152, 0.6293], ["O", 0.6263, 0.3613, 0.7907], ["Mg", 0.368, 0.4121, 0.6098], ["O", 0.977, 0.329, 0.6046], ["O", 0.88, 0.7446, 0.5479], ["O", 0.8409, 0.5273, 0.5924], ["Mg", 0.7851, 0.1018, 0.8589], ["O", 0.1897, 0.9865, 0.9534], ["O", 0.2701, 0.2191, 0.4823], ["Mg", 0.0142, 0.0452, 0.649], ["Al", 0.3867, 0.4257, 0.7093], ["Al", 0.6534, 0.5971, 0.4972], ["O", 0.6175, 0.6956, 0.5397], ["Mg", 0.1864, 0.8737, 0.5021], ["Mg", 0.8487, 0.8788, 0.9296], ["O", 0.5013, 0.4453, 0.8972], ["O", 0.4065, 0.9123, 0.844], ["O", 0.5243, 0.227, 0.9568], ["O", 0.9939, 0.8973, 0.7822], ["O", 0.2904, 0.3922, 0.6673], ["Al", 0.5982, 0.2965, 0.6755], ["O", 0.1324, 0.755, 0.5433], ["O", 0.9056, 0.3791, 0.7337], ["O", 0.8627, 0.8731, 0.995], ["O", 0.7138, 0.5227, 0.9454], ["Al", 0.177, 0.5171, 0.9086], ["O", 0.3257, 0.5865, 0.6261], ["O", 0.0005, 0.9388, 0.5961], ["Al", 0.9861, 0.5107, 0.6138], ["O", 0.3563, 0.1714, 0.8799], ["O", 0.4416, 0.5516, 0.8186], ["Mg", 0.1349, 0.1281, 0.511], ["O", 0.0469, 0.6819, 0.6198], ["Mg", 0.3743, 0.9408, 0.7794], ["Mg", 0.8981, 0.5656, 0.5359], ["Al", 0.6355, 0.5821, 0.7052], ["Mg", 0.0751, 0.0547, 0.907], ["O", 0.3812, 0.7898, 0.586], ["O", 0.7456, 0.1935, 0.4739], ["O", 0.4767, 0.0489, 0.5771], ["O", 0.0774, 0.5067, 0.5641], ["O", 0.923, 0.6786, 0.8355], ["O", 0.9073, 0.984, 0.8839], ["Mg", 0.6773, 0.4128, 0.8915], ["Mg", 0.3503, 0.3821, 0.5171], ["O", 0.0764, 0.9997, 0.473], ["Al", 0.3486, 0.9458, 0.5814], ["Al", 0.6251, 0.3688, 0.5485], ["O", 0.7446, 0.2556, 0.5581], ["Mg", 0.4026, 0.1297, 0.5231], ["O", 0.3099, 0.7762, 0.692], ["Mg", 0.0792, 0.0118, 0.7382], ["O", 0.7149, 0.3296, 0.6398], ["Al", 0.9224, 0.5173, 0.7057], ["O", 0.3846, 0.283, 0.7331], ["O", 0.2444, 0.7809, 0.7816], ["O", 0.0938, 0.908, 0.6838], ["Mg", 0.4027, 0.3151, 0.9206], ["Mg", 0.6572, 0.1011, 0.5189], ["O", 0.1164, 0.5676, 0.8032], ["Al", 0.6346, 0.662, 0.9288], ["O", 0.6369, 0.6138, 0.7601], ["O", 0.1259, 0.162, 0.6763], ["O", 0.8716, 0.3735, 0.9798], ["Mg", 0.8563, 0.3001, 0.5086], ["O", 0.0258, 0.2612, 0.5238], ["O", 0.5722, 0.7133, 0.9746], ["O", 0.1421, 0.8775, 0.8748], ["O", 0.7423, 0.7223, 0.4757], ["O", 0.2025, 0.7272, 0.4641], ["O", 0.0141, 0.2093, 0.9472], ["Mg", 0.2923, 0.2135, 0.6756], ["O", 0.853, 0.146, 0.8035], ["O", 0.6996, 0.545, 0.8465], ["Mg", 0.6496, 0.1422, 0.9263], ["Mg", 0.9747, 0.7744, 0.6714], ["O", 0.7226, 0.0089, 0.9565], ["O", 0.3389, 0.9892, 0.6401], ["O", 0.7478, 0.7526, 0.9022], ["O", 0.6843, 0.8014, 0.8203], ["O", 0.3682, 0.8606, 0.9845], ["O", 0.027, 0.4902, 0.8901], ["O", 0.714, 0.8731, 0.7337], ["O", 0.5305, 0.5563, 0.4676], ["O", 0.7682, 0.2555, 0.8949], ["Al", 0.3436, 0.7199, 0.7432], ["Al", 0.0952, 0.3408, 0.5657], ["Mg", 0.9516, 0.316, 0.8981], ["O", 0.2557, 0.3162, 0.5692], ["Mg", 0.7976, 0.3192, 0.7782], ["Mg", 0.7571, 0.0937, 0.6838], ["O", 0.6524, 0.2065, 0.717], ["O", 0.9855, 0.6605, 0.721], ["O", 0.5054, 0.284, 0.5258], ["O", 0.2568, 0.323, 0.8121], ["Al", 0.8291, 0.2615, 0.6074], ["O", 0.515, 0.0411, 0.4813], ["Al", 0.9967, 0.5244, 0.8358], ["O", 0.3695, 0.8793, 0.4439], ["O", 0.0149, 0.7657, 0.9515], ["O", 0.8751, 0.3646, 0.4448], ["Mg", 0.2681, 0.7887, 0.844]]}, "definitions": "The barrier for holes is the channel's valence edge less the insulator's, and that for electrons is the insulator's conduction edge less the channel's. By our own rule, the glass's valence edge passes over one filled level for every 20 anions, which in oxides usually puts it 0.2 to 0.7 eV under the highest, and with nitrogen can put it further. Its conduction edge passes over up to as many empty levels that are spread over fewer than ten atoms.", "run_times": ["r²SCAN and HSE06 on the channel's crystal in our DFT code (8 atoms): 26 s on 16 vCPUs (Intel Xeon).", "melt, quench and vibrations of the glass with PET-MAD, 6 runs (132 atoms): 1,480 to 3,333 s each on 4 vCPUs (AMD EPYC, Intel Xeon).", "r²SCAN relaxation of the glass in our DFT code, 6 runs (132 atoms): 103 to 296 s each on 16 vCPUs (AMD EPYC).", "levels of the glass in our DFT code, once with HSE06 and twice with dielectric-dependent PBE0, 6 runs (132 atoms): 271 to 443 s each on 16 vCPUs (AMD EPYC).", "melt and quench of the insulator on the channel with PET-MAD, 10 runs (247 atoms): 664 to 3,543 s each on 16 vCPUs (AMD EPYC, Intel Xeon).", "r²SCAN relaxation of the stack in our DFT code, 10 runs (247 atoms): 98 to 469 s each on 16 vCPUs (AMD EPYC, Intel Xeon)."]}